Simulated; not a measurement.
{"formula": "Sr2TaVO6", "space_group": "I4/m", "property": "relaxed structure and formation energy", "method": {"name": "r²SCAN+U (U = 1 eV on V)", "program": "dft", "known_error": "On oxides and halides with a U in our tests, it missed measured formation enthalpies by 0.03 eV per atom and volumes by 1% on average. Its competing phases and elements may have used any of our builds. Put on one zero, their energies agreed within 0.13 meV per atom in nine of ten, but about one magnetic run in fifty ended in another state."}, "notes": ["A learned potential took the relaxation's first steps, and DFT finished it. No distortion of lower symmetry was looked for, except any that an order of spins or orbitals brings, so the crystal may be unstable against one.", "The values with spin–orbit coupling rest on a further run, with no atom moved and the spins started along c. All the others leave it out.", "The hull is built from a list of measured and predicted phases of these elements, in the same method. Most of those were relaxed by a learned potential and then loosely by DFT, which in a few left the potential's cell as it was.", "The energies of the metals with a U, and of O₂, F₂ and Cl₂, each have a shift that is fitted to measured formation enthalpies.", "A label such as O1 counts that element's sites, in the structure's order.", "The formation energy is relative to fcc Sr (ferromagnetic in r²SCAN, unlike the real metal; the moments lower that metal by about 8 meV per Sr atom), bcc Ta, V's fitted energy and O₂'s fitted energy.", "The relaxed crystal is itself among the listed phases, one from the Materials Project.", "Its gap is called direct or indirect in the zone of the magnetic cell, which is twice as large as the crystal's primitive cell and folds its bands.", "In our tests on oxides, the gap in r²SCAN with a U missed measured ones by 0.5 eV on average, and was about as often too wide as too narrow.", "r²SCAN+U can choose the wrong magnetic order, or give one to a crystal that really has none.", "With a U, an order of the d orbitals can distort a crystal far more than it really does."], "caution": "Some of these results are doubtful; see the notes after them.", "structure": {"cell": {"a": 5.548, "c": 8.092}, "sites": [["Sr", "4d", 0, 0.5, 0.25], ["Ta", "2a", 0, 0, 0], ["V", "2b", 0, 0, 0.5], ["O", "4e", 0, 0, 0.2447], ["O", "8h", 0.2141, 0.2861, 0]], "relaxed_in": "r²SCAN+U (U = 1 eV on V)", "before_relaxation": {"source": "a calculated one from the Materials Project", "space_group": "I4/mmm", "cell": {"a": 5.651, "c": 8.138}, "sites": [["Sr", "4d", 0, 0.5, 0.25], ["Ta", "2a", 0, 0, 0], ["V", "2b", 0, 0, 0.5], ["O", "4e", 0, 0, 0.2447], ["O", "8h", 0.2494, 0.2494, 0]]}}, "values": {"formation_energy_eV_per_atom": -3.248, "energy_above_hull_meV_per_atom": 0, "band_gap_eV": 0.77, "gap_is_direct": false, "least_direct_gap_eV": 0.84, "density_g_per_cm3": 6.71, "volume_Å3_per_atom": 12.45, "magnetic_order": "antiferromagnetic", "kind_of_order_is_decided_in_this_method": true, "net_moment_μB_per_formula_unit": 0.0, "formation_energy_with_spin_orbit_eV_per_atom": -3.247, "band_gap_with_spin_orbit_eV": 0.77, "dimensions_of_bonding": 3, "is_polar": false, "nearest_neighbours_Å": {"Ta–O": 1.98, "V–O": 1.98, "Sr–O": 2.63}, "neighbours": {"Sr": "12 O (4 at 2.63, 4 at 2.77 and 4 at 3.02 Å) [SrO₁₂ cuboctahedron]", "Ta": "6 O at 1.98 Å [TaO₆ octahedron]", "V": "6 O (4 at 1.98 and 2 at 2.07 Å) [VO₆ octahedron]", "O1": "1 Ta at 1.98 Å, 1 V at 2.07 Å (Ta–O–V 180°) and 4 Sr at 2.77 Å", "O2": "1 V at 1.98 Å, 1 Ta at 1.98 Å (V–O–Ta 164°) and 4 Sr (2 at 2.63 and 2 at 3.02 Å)"}, "shortest_distances_of_other_pairs_Å": {"Sr–Ta": 3.43, "Sr–V": 3.43, "Sr–Sr": 3.92, "Ta–V": 3.92}, "lowest_mixture_of_other_formulas": [{"formula": "Sr3Ta2VO9", "space_group": "P-3m1", "share_of_atoms": 0.75, "formation_energy_eV_per_atom": -3.286, "structure_is_from": "Alexandria"}, {"formula": "Sr3V2O8", "space_group": "R-3m", "share_of_atoms": 0.163, "formation_energy_eV_per_atom": -3.057, "structure_is_from": "the Materials Project"}, {"formula": "SrV2O4", "space_group": "Pmmn", "share_of_atoms": 0.087, "formation_energy_eV_per_atom": -2.745, "structure_is_by_analogy": true}], "energy_above_that_mixture_meV_per_atom": -46}, "notes_on_the_results": {"notes": ["The crystal's relaxation began in space group I4/mmm with 10 atoms in the primitive cell, and didn't keep that symmetry.", "Through its 12 O, Sr shares faces with 6 Sr, 4 Ta and 4 V, and corners with 12 Sr. Through its 6 O, Ta shares faces with 8 Sr, and corners with 6 V. Through its 6 O, V shares faces with 8 Sr, and corners with 6 Ta.", "Another structure of this formula, one from the Materials Project in space group C2/m, lies 3 meV per atom above the crystal, which counts as a tie, and has nearly the same volume.", "Occupations of the d shells' natural orbitals, out of 1 for each spin, with U = 1 eV on V: V, majority 0.97 × 2, 0.27, 0.21, 0.15 and minority 0.23, 0.20, 0.11, 0.09 × 2.", "The electrons with a U may settle in several states, and this is the lowest that a search found in this cell. The orbitals with a U have less symmetry than the starting structure, and the atoms were free to follow."]}, "run_times": {"relaxation_and_ground_state": ["The learned potential PET-OMat, first guess at the structure, which DFT may not use (10 atoms): 9 s on 4 vCPUs (AMD EPYC).", "r²SCAN+U single point, 14 runs: from 6 s (10 atoms, 144 k-points, light settings) to 40 s (10 atoms, 180 k-points, spin-polarised, light settings) on 4 vCPUs, summing to 4.5 min.", "r²SCAN+U single point, 8 runs (spin-polarised): from 11 s to 21 s (both of those: 20 atoms, 72 k-points, light settings) on 16 vCPUs, summing to 2.1 min.", "r²SCAN+U search for the lowest filling of the orbitals, 4 runs (spin-polarised, light settings): from 34 s to 1.9 min (both of those: 10 atoms, 3×3×3 k-mesh) on 4 vCPUs (Intel Xeon), summing to 4.7 min.", "r²SCAN+U relaxation (10 atoms, 144 k-points, spin-polarised, 11 steps): 80 s on 4 vCPUs (Intel Xeon).", "r²SCAN+U relaxation, 8 runs (spin-polarised): from 21 s (10 atoms, 150 k-points, 7 steps) to 85 s (20 atoms, 192 k-points, 2 steps) on 16 vCPUs, summing to 6.7 min.", "r²SCAN+U single point with band energies, 3 runs (20 atoms, spin-polarised): from 12 s (60 k-points, bands at 12 k-points) to 66 s (192 k-points, bands at 274 k-points) on 16 vCPUs (AMD EPYC), summing to 1.9 min.", "r²SCAN+U+SOC single point with band energies (20 atoms, 60 k-points, bands at 12 k-points): 32 s on 16 vCPUs (AMD EPYC).", "Together these used 3.7 vCPU-hours."]}}